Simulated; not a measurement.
{"formula": "BaMnSe2", "space_group": "P2_1/c", "property": "relaxed structure and formation energy", "method": {"name": "r²SCAN+rVV10", "program": "dft"}, "notes": ["A learned potential took the relaxation's first steps, and DFT finished it. No distortion of lower symmetry was looked for, except any that an order of spins or orbitals brings, so the crystal may be unstable against one.", "The hull is built from a list of measured and predicted phases of these elements, in the same method. Most of those were relaxed by a learned potential and then loosely by DFT, which in a few left the potential's cell as it was.", "In our tests the cohesive energies of 22 transition metals missed by 0.4 eV per atom on average, and a compound carries its elements' errors in proportion.", "A label such as Se1 counts that element's sites, in the structure's order.", "The formation energy is relative to bcc Ba, antiferromagnetic δ-Mn (lower in r²SCAN+rVV10 than its usual form) and trigonal Se.", "Our list of phases has no other structure of this formula, so none was compared.", "Its gap is called direct or indirect in the zone of the magnetic cell, which is twice as large as the crystal's primitive cell and folds its bands.", "Without a U, the gap in r²SCAN+rVV10 of a compound with moments on an open d shell can be several times too narrow.", "r²SCAN+rVV10 can choose the wrong magnetic order, or give one to a crystal that really has none."], "structure": {"cell": {"a": 7.97, "b": 7.75, "c": 8.076, "beta": 97.3}, "sites": [["Ba", "4e", 0.1549, 0.0706, 0.2726], ["Mn", "4e", 0.4005, 0.6775, 0.1094], ["Se", "4e", 0.1064, 0.7423, 0.513], ["Se", "4e", 0.4405, 0.1528, 0.653]], "relaxed_in": "r²SCAN+rVV10", "before_relaxation": {"source": "a calculated one from the Alexandria database", "space_group": "P2_1/c", "cell": {"a": 8.059, "b": 7.857, "c": 8.228, "beta": 97.89}, "sites": [["Ba", "4e", 0.1572, 0.0692, 0.2711], ["Mn", "4e", 0.3975, 0.6757, 0.1104], ["Se", "4e", 0.1045, 0.7464, 0.5164], ["Se", "4e", 0.4441, 0.1545, 0.6487]]}}, "values": {"formation_energy_eV_per_atom": -1.601, "energy_above_hull_meV_per_atom": 88, "cohesive_energy_eV_per_atom": 4.37, "band_gap_eV": 2.51, "gap_is_direct": true, "least_direct_gap_eV": 2.51, "density_g_per_cm3": 4.7, "volume_Å3_per_atom": 30.92, "magnetic_order": "antiferromagnetic", "kind_of_order_is_decided_in_this_method": true, "net_moment_μB_per_formula_unit": 0.0, "dimensions_of_bonding": 3, "is_polar": false, "nearest_neighbours_Å": {"Mn–Se": 2.45, "Ba–Se": 3.19}, "neighbours": {"Ba": "7 Se at 3.19 to 3.64 Å and 2 Mn at 3.65 and 3.68 Å", "Mn": "4 Se at 2.45 to 2.61 Å [MnSe₄ tetrahedron, angles 89 to 118°]", "Se1": "1 Mn at 2.45 Å and 4 Ba at 3.19 to 3.25 Å", "Se2": "3 Mn (1 at 2.53, 1 at 2.60 and 1 at 2.61 Å) and 3 Ba (1 at 3.36 and 2 at 3.64 Å)"}, "shortest_distances_of_other_pairs_Å": {"Mn–Mn": 3.73}, "lowest_mixture_of_other_formulas": [{"formula": "Ba2MnSe3", "space_group": "Pnma", "share_of_atoms": 0.75, "formation_energy_eV_per_atom": -1.942, "structure_is_from": "the Materials Project"}, {"formula": "MnSe", "space_group": "P6_3/mmc", "share_of_atoms": 0.25, "formation_energy_eV_per_atom": -0.93, "structure_is_from": "the Materials Project"}], "energy_above_that_mixture_meV_per_atom": 88}, "notes_on_the_results": {"notes": ["Through its 7 Se, Ba shares faces with 2 Mn, edges with 7 Ba and 1 Mn, and corners with 4 Ba and 5 Mn. Through its 4 Se, Mn shares faces with 2 Ba, edges with 1 Ba and 1 Mn, and corners with 5 Ba and 4 Mn (Mn–Se–Mn 109 to 131°)."], "on_the_method": {"known_error": "On compounds with a large volume per atom in our tests, it missed measured formation enthalpies by 0.06 eV per atom and volumes by 1.7% on average. Its competing phases and elements may have used any of our builds. Put on one zero, their energies agreed within 0.13 meV per atom in nine of ten, but about one magnetic run in fifty ended in another state."}}, "run_times": {"relaxation_and_ground_state": ["The learned potential PET-OMat, first guess at the structure, which DFT may not use (16 atoms): 10 s on 4 vCPUs (AMD EPYC).", "r²SCAN+rVV10 single point, 15 runs (spin-polarised): from 6 s (16 atoms, 16 k-points, light settings) to 45 s (16 atoms, 90 k-points) on 16 vCPUs, summing to 3.5 min.", "r²SCAN+rVV10 single point, 5 runs (16 atoms, 16 k-points, spin-polarised, light settings): 23 to 34 s each on 4 vCPUs (Intel Xeon), summing to 2.5 min.", "r²SCAN+rVV10 relaxation, 2 runs (spin-polarised): 19 s (16 atoms, 3×3×3 k-mesh, 6 steps) and 20 s (32 atoms, 12 k-points, 5 steps) on 16 vCPUs (AMD EPYC).", "r²SCAN+rVV10 single point with band energies, 3 runs (32 atoms, 40 k-points, spin-polarised): from 20 s (bands at 8 k-points) to 3.0 min (bands at 45 k-points) on 16 vCPUs, summing to 4.7 min.", "Together these used 2.5 vCPU-hours."]}}